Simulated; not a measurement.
{"formula": "U3TiSb5", "space_group": "P6_3/mcm", "property": "Bader charges", "method": {"name": "r²SCAN+rVV10, with Bader's analysis of the density", "program": "our DFT code", "known_error": "In our tests on over 100 crystals, our DFT code's and VASP's mean charges of an element differed by 0.01 e in the median, and by about 0.3 e at most, in perchlorates, where our DFT code's match a calculation with all the electrons."}, "notes": ["Sites are numbered by element in the order of the structure's list, and are given only where an element's atoms differ by 0.05 e or more.", "A Bader charge is not an oxidation state: in a salt it's usually smaller, and in an alloy it also counts how the atoms share the space.", "Our own script averages the atoms' charges, and gives any maximum of the density on a bond between two like atoms of a non-metal or metalloid to those atoms.", "Electrons between the atoms, as in an electride, count as an atom's unless the density has a maximum there.", "The values leave out spin–orbit coupling.", "The remaining notes are on the crystal's structure and ground state.", "A partly filled 5f shell has several states in r²SCAN, and a calculation can end in one that is up to 0.1 eV per atom above the lowest, with another gap and another ranking of the magnetic orders. In our tests, r²SCAN's volumes for metals with moments on uranium ran from 4% too small to 7% too large.", "DFT can miss strong correlation in the 5f bands of uranium, so the real states at the Fermi level may be quite different.", "r²SCAN+rVV10 can give a metal moments that are too large, or that the real one lacks, and can choose the wrong order."], "caution": "The crystal's structure or ground state is in some doubt; see the notes after the results.", "values": {"mean_charges_e": {"U": 1.37, "Ti": 1.19, "Sb": -1.06}, "charges_of_unlike_sites_e": {"Sb1": -0.87, "Sb2": -1.19}, "mean_basin_volumes_Å3": {"U": 22.5, "Ti": 12.2, "Sb": 29.4}}, "structure": {"cell": {"a": 9.236, "c": 6.137}, "sites": [["U", "6g", 0.3869, 0, 0.25], ["Ti", "2b", 0, 0, 0], ["Sb", "4d", "1/3", "2/3", 0], ["Sb", "6g", 0.7406, 0, 0.25]], "relaxed_in": "r²SCAN+rVV10", "starting_structure": "a calculated one from the Materials Project"}, "ground_state": {"method": "r²SCAN+rVV10", "program": "our DFT code", "energy_above_hull_meV_per_atom": 0, "magnetic_order": "ferromagnetic", "kind_of_order_is_decided_in_this_method": false}, "notes_on_the_results": {"notes": ["The remaining notes are on the crystal's structure and ground state.", "The ground state's moments on uranium are the spins alone, without the orbital moments that spin–orbit coupling brings. The real moments on uranium, and their order, may be quite different, and in many such metals they vanish.", "The magnetic order is undecided, since the lowest states are too close to rank with confidence."]}, "run_times": {"this_property": ["Our DFT code, r²SCAN+rVV10 single point with Bader charges (18 atoms, 288 k-points, spin-polarised): 5.2 min on 16 vCPUs (Intel Xeon)."]}}